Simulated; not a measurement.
{"formula": "ScPtIn", "space_group": "P-62m", "property": "surface energy and work function", "of": {"face": "(1 1 -2 1)", "terminations": ["2 Pt, with 2 Sc at 0.26 Å beneath it as cut", "Pt, with In at 0.12 Å beneath it as cut"]}, "method": {"name": "r²SCAN on a slab", "program": "dft", "known_error": "In our r²SCAN tests, work functions were 0.2 eV too low on average and up to 0.7 (37 faces of 16 crystals), and five elements' mean surface energies within 21% of measurement; compounds' are untested."}, "notes": ["The surface stress is rough: in our test on one face of a metal, it went from 0.8 to 1.9 N/m with the mesh and the thickness.", "The cut breaks 13.3 Sc–In (3.04 to 3.20 Å), 10.3 Sc–Pt (2.91 to 3.02 Å), 7.4 Pt–In (2.71 to 2.78 Å) and 4.4 Sc–Sc (3.53 Å) bonds per nm², for the two new faces together.", "The slab's two sides differ, so its energy and stress are their means, and any pair of numbers is in the order of the terminations.", "The slab is bare and stoichiometric. A learned potential (PET-OMat) chose its cut and starting positions, from which r²SCAN relaxed it, with its middle held. A reconstruction may have been missed, and no other thickness was tried.", "The values leave out spin–orbit coupling."], "caution": "The crystal's structure or ground state is in some doubt; see the notes after the results.", "values": {"mean_surface_energy_J_per_m2": 1.24, "work_function_eV": [3.98, 4.29], "mean_tensile_surface_stress_averaged_over_directions_N_per_m": 1.5, "outer_atoms_move_out_from_slab_middle_A": [{"Pt": -0.32}, {"Pt": -0.05}]}, "structure": {"cell": {"a": 7.562, "c": 3.527}, "sites": [["Sc", "3f", 0.3994, 0, 0], ["Pt", "1a", 0, 0, 0], ["Pt", "2d", "1/3", "2/3", 0.5], ["In", "3g", 0.7274, 0, 0.5]], "relaxed_in": "r²SCAN", "starting_structure": "a calculated one from the Materials Project", "slab": {"atoms": 36, "thickness_A": 10.3, "surface_cell": {"a": 8.34, "b": 8.34, "gamma": 103.4}}}, "ground_state": {"method": "r²SCAN", "program": "dft", "energy_above_hull_meV_per_atom": 0, "magnetic_order": "none"}, "notes_on_the_results": {"notes": ["Another cut of this face gives 1.3 J/m², as the mean of its two sides.", "The remaining notes are on the crystal's structure and ground state.", "Learned potentials relaxed some other structures of this formula and put them higher, and DFT didn't calculate them, so one may still be lower."]}, "run_times": {"this_property": ["The learned potential PET-OMat, first guess at the structure, which DFT may not use (9 atoms): 13 s on 4 vCPUs (AMD EPYC).", "The learned potential PET-OMat, screening and relaxations of candidate slabs, 3 runs (at most 112 atoms): from 37 s (1 face) to 3.3 min (10 faces) on 16 vCPUs (AMD EPYC), summing to 5.0 min.", "r²SCAN relaxation in a fixed cell, 6 runs (cell with vacuum): from 36 s (27 atoms, 33 k-points, 4 steps) to 5.7 min (72 atoms, 15 k-points, 6 steps) on 16 vCPUs (AMD EPYC), summing to 10 min.", "r²SCAN single point, 8 runs: from 40 s (27 atoms, 80 k-points, cell with vacuum) to 4.3 min (72 atoms, 28 k-points, cell with vacuum) on 16 vCPUs (AMD EPYC), summing to 13 min.", "r²SCAN single point, 3 runs (9 atoms): from 2.0 min (1,280 k-points) to 2.3 min (1,440 k-points) on 4 vCPUs (AMD EPYC), summing to 6.3 min.", "Together these used 8.0 vCPU-hours.", "These runs were for 6 cuts of its faces together."]}}